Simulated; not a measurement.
{"formula": "LaRh3C", "space_group": "Pm-3m", "property": "orbital make-up of the electronic states", "method": {"name": "r²SCAN, with Löwdin's projections of the states", "program": "our DFT code", "known_error": "In our tests on 61 crystals, our DFT code and VASP agreed within 0.05 eV on a centre and 1 point on a share nine times in ten, but another choice of orbitals often changes a share by 10 to 60% of itself, and typically moves a centre by 0.1 eV, or by 0.3 for an early metal's d and 0.7 for a metal's p."}, "notes": ["Our DFT code projects the states on free atoms' orbitals, made orthogonal by Löwdin's method, and our own script averages over energy, so counts and shares are approximate.", "A shell's centre is the mean energy of the middle 80% of its filled states, over all its element's atoms, and its marks are the means around their 10% and 90% points. Its count includes its share of the bonds, so a formally empty shell has one too.", "Energies are from the Fermi level, and states are counted down to −12 eV, or −17 for La 5d and C 2p. A shell may have gaps between its marks, so its centre is a mean and needn't be a level. Weight in a distant band can pull a mark far out, and the centre too.", "Densities of states are of both spins, and are converged to about 5%, except beside narrow peaks and in dips. Those at the Fermi level are averaged over about 0.1 eV, so beside a steep edge they take in its tail.", "The rest of the states lies in shells that aren't named, such as most elements' outer s, or in no orbital, as between the atoms. Most metals' empty p shells aren't projected on, so their neighbours' counts and shares take in part of that weight.", "The d shell of La is wide enough to take in part of the neighbours' states, so its weight in the filled states and at the Fermi level can be too high.", "The f shell of La is empty in the free atom, so its count is mixed in from other states, and its weight in the filled states and at the Fermi level depends much on the projection."], "structure": {"cell": {"a": 4.233}, "sites": [["La", "1a", 0, 0, 0], ["Rh", "3c", 0, 0.5, 0.5], ["C", "1b", 0.5, 0.5, 0.5]], "relaxed_in": "r²SCAN", "starting_structure": "a calculated one from the Materials Project"}, "values": {"filled_shells": {"La 5d": {"electrons_per_atom": 2.1, "centre_eV": -3.37, "lower_mark_eV": -5.7, "upper_mark_eV": -1.6}, "La 4f": {"electrons_per_atom": 0.3, "centre_eV": -2.58, "lower_mark_eV": -4.4, "upper_mark_eV": -1.6}, "Rh 4d": {"electrons_per_atom": 8.1, "centre_eV": -2.86, "lower_mark_eV": -5.3, "upper_mark_eV": -1.2}, "C 2p": {"electrons_per_atom": 3.1, "centre_eV": -5.69, "lower_mark_eV": -7.1, "upper_mark_eV": -2.8}}, "states_at_the_fermi_level_per_eV_per_atom": 0.17, "mean_states_per_eV_per_atom_in_ranges_from_the_fermi_level": {"−1.5 to 0 eV": 0.51, "−0.3 to 0 eV": 0.13, "0 to 0.3 eV": 0.28, "0 to 1.5 eV": 0.56}, "shares_at_the_fermi_level_percent": {"Rh 4d": 68, "C 2p": 18, "La 5d": 4, "La 4f": 1, "the rest": 10}, "states_at_the_fermi_level_per_eV_per_atom_of_its_element": {"La 5d": 0.035, "La 4f": 0.004, "Rh 4d": 0.2, "C 2p": 0.15}}, "ground_state": {"method": "r²SCAN", "program": "our DFT code", "energy_above_hull_meV_per_atom": 32, "magnetic_order": "none"}, "notes_on_the_results": {"notes": ["Within 1.5 eV of the Fermi level the density of states, per eV and atom and averaged over about 0.1 eV, is highest (0.91) at the lower end of that range. Within 1.5 eV of the Fermi level it is lowest (0.11) at +1.45 eV."]}, "run_times": {"this_property": ["Our DFT code, r²SCAN single point with density of states (5 atoms, 9×9×9 k-mesh, 16×16×16 k-mesh for the density of states): 15 s on 4 vCPUs (AMD EPYC)."]}}